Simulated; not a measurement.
{"formula": "Ba3Pd2Zn4", "space_group": "C2/m", "property": "electric field gradients and quadrupole couplings", "method": {"name": "r²SCAN", "program": "our DFT code", "known_error": "In our tests on 74 crystals, 83 quadrupole couplings of various elements lay typically 10% from the measured ones, and within 25% four times in five, though small ones can be far off."}, "notes": ["The gradients are for atoms at rest. Vzz is the tensor's principal value of largest size. A coupling is the size of eQVzz/h, for the isotope's tabulated quadrupole moment Q (Stone, IAEA, INDC(NDS)-0833, 2021). A site's number counts its element's sites in the structure's order.", "The gradient at Pd is what is left of large parts that cancel. In our repeats of gradients over 0.3 × 10²¹ V/m² that passed our other checks, our DFT code's and VASP's sizes differed by over a quarter at 3 of 36 sites of Pd and 12 of 55 of Pt."], "caution": "Some of these results are doubtful; see the notes after them.", "values": {"sites": {"Ba1": {"Vzz_1e21_V_per_m2": -6.3, "asymmetry": 0.27, "isotope": "137Ba", "quadrupole_coupling_size_MHz": 36.0, "highest_NQR_line_MHz": 18.2}, "Ba2": {"Vzz_1e21_V_per_m2": -6.24, "asymmetry": 0.32, "isotope": "137Ba", "quadrupole_coupling_size_MHz": 35.6, "highest_NQR_line_MHz": 18.1}, "Pd": {"Vzz_1e21_V_per_m2": 7.06, "asymmetry": 0.26, "isotope": "105Pd", "quadrupole_coupling_size_MHz": 113, "highest_NQR_line_MHz": 33.4}, "Zn1": {"Vzz_1e21_V_per_m2": 6.94, "asymmetry": 0.34, "Vzz_axis": "at 89° to its shortest bond (to Pd)", "isotope": "67Zn", "quadrupole_coupling_size_MHz": 20.5, "highest_NQR_line_MHz": 6.01}, "Zn2": {"Vzz_1e21_V_per_m2": 5.84, "asymmetry": 0.44, "Vzz_axis": "at 88° to its shortest bond (to Pd)", "isotope": "67Zn", "quadrupole_coupling_size_MHz": 17.2, "highest_NQR_line_MHz": 4.99}}}, "structure": {"cell": {"a": 12.169, "b": 4.474, "c": 9.132, "beta": 100.37}, "sites": [["Ba", "2a", 0, 0, 0], ["Ba", "4i", 0.3315, 0, 0.3404], ["Pd", "4i", 0.3883, 0, 0.7243], ["Zn", "4i", 0.0536, 0, 0.3802], ["Zn", "4i", 0.2772, 0, 0.9401]], "relaxed_in": "r²SCAN", "starting_structure": "a calculated one from the Alexandria database"}, "ground_state": {"method": "r²SCAN", "program": "our DFT code", "energy_above_hull_meV_per_atom": 33, "magnetic_order": "none"}, "notes_on_the_results": {"notes": ["At Ba1, Ba2 and Pd, a coarser mesh of k-points may change the gradient by up to a quarter, or by 0.04 × 10²¹ V/m² where it is small."]}, "run_times": {"this_property": ["Our DFT code, r²SCAN single point with electric field gradients, 2 runs (9 atoms): 24 s (784 k-points) and 58 s (1,620 k-points) on 16 vCPUs (AMD EPYC)."]}}